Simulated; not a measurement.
{"series": "Ti(CH3)Cl3* + H* → TiCl3* + CH4* on Al₃Ti(110)", "what_changes": "the layer that covers the face", "about": "These values are gathered from the members' own records, and the series may have further members that aren't given here. A pair of members is compared in the methods that have both. The methods disagree on it if two put it in opposite orders, each by more than any stated margin, and it's otherwise too close to tell if one is within that margin. Signs are counted likewise. A percentage is null where the mean size is within the margin. Agreement between methods doesn't show that they're right.", "quantities": [{"quantity": "the top above the reactants, in eV", "methods_and_checks": ["Plane-wave PAW DFT. rev-vdW-DF2 made the structures and vibrations, from starts that learned potentials proposed, and r²SCAN+rVV10, optB88-vdW and RPBE are single points on those structures. optB88-vdW is close kin to rev-vdW-DF2, so their agreement shows little. RPBE has no dispersion, so it binds large fragments too weakly, to the slab and to each other. A star marks what is adsorbed. Energies are electronic, with no zero-point energy unless they say so. PET-MAD ran with D3 dispersion. A covered cell keeps its whole layer, and no barrier to getting through that is counted. Against 15 barriers of small molecules on Ru, Rh, Ir and NiAl, derived from measurements (three are those of functionals that match molecular beams, one of them RPBE), the mean absolute error was 0.41 eV (46% of the mean size) in rev-vdW-DF2, 0.50 (55%) in r²SCAN+rVV10, 0.35 (39%) in optB88-vdW and 0.16 (18%) in RPBE. On average rev-vdW-DF2 put the 7 from the gas 0.56 eV (77%) too low, the 5 splittings on the surface 0.29 eV (31%) too low and the 3 recombinations 0.28 eV (22%) too high. In rev-vdW-DF2, 29 differences between them of over 0.2 eV (0.87 on average) were 58% off, and 86% had the right sign. So rev-vdW-DF2 missed our pass mark (0.2 eV and 25%, with differences under 50% off and 85% right in sign). RPBE met it. Trends between faces are barely tested. No measured case had a halogen, a precursor or a large ligand, or was on Mo or a silicide. That check is of clean faces. Among spectators only two values were checked, water's binding among O on Ru and CO's barrier to burning among O on Rh (with 0.44 of a layer, against the measured 0.5), and the mean absolute error was 0.18 eV (20% of the mean size) in rev-vdW-DF2, 0.33 (37%) in r²SCAN+rVV10, 0.18 (21%) in optB88-vdW and 0.27 (30%) in RPBE. These are too few for a pass."], "members": [{"member": "none", "rev-vdW-DF2": 0.96, "r²SCAN+rVV10": 0.99, "optB88-vdW": 0.95, "RPBE": 0.74}, {"member": "H*, 24 in the cell, or 17.1 a nm²", "note": "Its own record lists doubts. ", "rev-vdW-DF2": 0.48, "r²SCAN+rVV10": 0.28, "optB88-vdW": 0.68}]}]}